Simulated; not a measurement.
{"material": "Aea2 Si₂CN₄(100) on P6₃/mmc Co(10-11), which rearranged", "what": "A dielectric film's permittivity, and the inverse capacitance of its ideal interface, calculated in r²SCAN+rVV10", "check_against_measurements": "The interface capacitance from this method failed its check against measurements, so it is only an ideal, abrupt interface's and shouldn't be taken for a real device's. On six measured capacitors it did worse than guessing, being about 60 m²/F too low for two of amorphous Al₂O₃, for which sapphire stood in, and from 7 too low to 9 too high for the others. The permittivities were far better than guessing, but also missed the bars that were set beforehand: the static one through a few crystals with soft modes, and the electronic one narrowly.", "cell": {"method": "Both lattices are from r²SCAN+rVV10 in VASP, and the electrode is strained to fit the film. This is the pair's smallest fit, whose faces needn't be those that would grow. The learned potential PET-MAD, with D3's dispersion, relaxed 32 placings and chose the endings and how the two lie. The potential has no spin, so it held the electrode rigid, with stand-ins for any Fe or Co. r²SCAN+rVV10 in our DFT code then relaxed the stack to 0.01 eV/Å, within any symmetry that it nearly had, and with the electrode's last 3 Å held where that potential left it. In DFT the electrode started as a ferromagnet. It wasn't searched for unstable modes, and nothing tests whether the two would react.", "film": {"bulk_lattice_lengths_A": [5.447, 13.937, 4.835], "atoms": 63, "thickness_between_outer_atoms_A": 22.9, "plane_at_the_interface_before_relaxing": "1 Si and 1 N"}, "electrode": {"bulk_lattice_lengths_A": [2.466, 2.466, 4.003], "atoms": 36, "thickness_between_outer_atoms_A": 10.0, "plane_at_the_interface_before_relaxing": "6 Co", "strain_in_the_plane": "+4.2% and −3.7%"}, "shortest_distance_across": "2.00 Å, from the electrode's Co to the film's N"}, "warnings": ["Some of these results are doubtful; see the notes after them."], "definitions": "The permittivity is along the film's normal. For a film of thickness t, 1/C per area is t/(ε ε₀) plus this one interface's inverse capacitance, and a capacitor's other interface adds its own. t counts from where the film would begin if all its atoms had the density of its middle, and each Å by which that plane is moved into the film adds 11.29/ε m²/F. A negative value only means that the film acts thinner than t. The added oxide thickness is the same quantity in Å of SiO₂. The electrode's imperfect screening is included. A small part of that, the Fermi level's rise within its bands, was worked out from its levels outside the program. Here t counts from 0.81 Å above the electrode's highest atom. Our DFT code's own output counts t from the input's dielectric_boundary, midway between the two sides, and lacks that small part, so it prints another value.", "with_relaxed_ions": {"method": "r²SCAN+rVV10, on 6×4 k-points with 0.15 eV of Gaussian smearing. A charged sheet over the film draws in 3×10¹² electrons per cm², and the values come from a straight line through the potential's change in the film. The ions relax in its field, at 0 K, with the film free along its normal and in shear but clamped in its plane. Constant forces cancel those that the first relaxation left.", "program": "Our DFT code (PAW, 500 eV)", "known_error": "The permittivity was a median of 4% from measurements at room temperature, on 39 crystals, but four of the five measured above 30 came out 18 to 110% too high. The inverse capacitance failed its check, and in trials on about 40 stacks a thicker film, a tighter relaxation or an electrode's finer k-mesh moved it by up to 0.8 m²/F, but for one that then fell into another structure.", "moment_of_the_cell_bohr_magnetons": 67.6, "errors_from_the_lines_bend_and_any_leak_alone": {"permittivity": 0.01, "inverse_capacitance_m2_per_F": 0.06}, "static_permittivity": 5.12, "inverse_interface_capacitance_m2_per_F": -1.7, "added_oxide_thickness_A": -0.6}, "with_frozen_ions": {"method": "r²SCAN+rVV10, on 6×4 k-points with 0.15 eV of Gaussian smearing. A charged sheet over the film draws in 3×10¹² electrons per cm², and the values come from a straight line through the potential's change in the film. The ions are frozen.", "program": "Our DFT code (PAW, 500 eV)", "known_error": "The permittivity was 5% too high on average, against 36 measured crystals. This inverse capacitance wasn't compared with measurements. A k-mesh twice as fine moved it by up to 0.3 m²/F on ten electrodes. VASP repeated it within 0.5 on five of the six stacks that had a value in both codes.", "moment_of_the_cell_bohr_magnetons": 67.6, "errors_from_the_lines_bend_and_any_leak_alone": {"permittivity": 0.006, "inverse_capacitance_m2_per_F": 0.1}, "electronic_permittivity": 2.89, "inverse_interface_capacitance_m2_per_F": -3.3, "added_oxide_thickness_A": -1.1}, "bulk_crystal": {"method": "The dielectric response of the film's bulk crystal in r²SCAN+rVV10, along the film's normal, at 0 K and in a fixed cell", "program": "our DFT code", "known_error": "Against measurements, the electronic value was 5% too high on average (41 crystals). The static one was a median of 5% off (43), but up to 60% too high where a mode is soft, and over three times too high in rutile.", "pressure_at_this_lattice_GPa": -0.2, "static_permittivity": 5.17, "electronic_permittivity": 2.85}, "structure": {"about": "As relaxed above. The first 63 atoms are the film's.", "cell_in_the_plane_A": [[4.835, 0.0], [2.418, 6.968]], "symbols": "N Si N C N Si N N Si N C N Si N N Si N C N Si N N Si N C N Si N N Si N C N Si N N Si N C N Si N N Si N C N Si N N Si N C N Si N N Si N C N Si N Co Co Co Co Co Co Co Co Co Co Co Co Co Co Co Co Co Co Co Co Co Co Co Co Co Co Co Co Co Co Co Co Co Co Co Co", "positions_A": "2.98 0.73 40.39; 1.49 0.37 39.93; 0.79 -1.13 40.03; 3.41 4.64 39.97; 3.54 3.45 39.93; 3.69 1.83 39.37; 0.54 1.53 39.10; 2.98 1.78 37.76; 1.30 2.16 37.65; 1.03 3.83 37.50; 5.91 4.99 37.14; 3.49 -0.82 36.80; 3.72 0.85 36.52; 0.55 1.26 36.37; 2.98 1.29 35.02; 1.30 1.00 34.83; 0.98 -0.59 34.31; 1.02 -1.79 34.39; 3.41 3.97 34.47; 3.72 2.40 33.91; 0.56 2.09 33.72; 2.97 2.17 32.37; 1.30 2.57 32.23; 1.06 4.23 32.00; 3.50 -1.58 31.67; 3.47 -0.42 31.33; 3.72 1.25 31.11; 0.56 1.65 30.97; 2.98 1.73 29.62; 1.30 1.43 29.43; 1.00 -0.15 28.87; 1.03 -1.35 28.97; 3.41 4.42 29.08; 3.72 2.84 28.52; 0.56 2.54 28.33; 2.97 2.62 26.98; 1.30 3.02 26.85; 1.06 4.69 26.62; 3.50 -1.12 26.28; 3.47 0.03 25.94; 3.72 1.70 25.72; 0.56 2.10 25.58; 2.98 2.19 24.23; 1.30 1.89 24.04; 1.00 0.31 23.47; 1.03 -0.89 23.58; 3.41 4.88 23.69; 3.72 3.30 23.14; 0.56 3.00 22.95; 2.97 3.06 21.60; 1.30 3.48 21.46; 1.09 5.16 21.24; 3.52 -0.66 20.88; 3.47 0.49 20.50; 3.71 2.17 20.32; 0.55 2.56 20.20; 2.96 2.70 18.85; 1.30 2.35 18.66; 1.13 0.68 18.11; 1.25 -0.46 18.57; 3.75 5.34 18.87; 3.72 3.90 17.80; 0.52 3.35 17.52; 0.42 0.55 6.00; 2.88 1.17 6.31; 4.68 1.97 7.88; 2.30 2.59 8.19; 3.25 1.22 9.90; 0.82 1.43 10.06; 2.43 2.48 11.91; 4.02 0.21 11.96; 0.83 1.31 13.93; 3.22 1.34 13.90; 4.00 0.14 15.78; 1.59 0.25 15.99; 2.04 5.19 6.00; 4.49 5.82 6.31; 6.29 6.61 7.88; 1.49 0.27 8.19; 4.84 5.87 9.91; 2.42 6.08 10.05; 1.64 0.15 11.95; 5.61 4.87 11.99; 2.42 5.99 13.87; 4.83 5.97 14.06; 5.73 4.77 16.02; 3.25 4.84 15.74; 1.23 2.87 6.00; 3.68 3.50 6.31; 5.49 4.29 7.88; 3.11 4.91 8.19; 4.04 3.54 9.90; 1.61 3.77 10.06; 3.22 4.81 11.92; 4.85 2.52 11.96; 1.59 3.69 13.89; 4.03 3.65 13.87; 4.84 2.49 15.78; 2.48 2.55 15.76"}, "notes_on_the_results": {"warnings": ["The electrode's bonds have changed by 0.15 Å rms since it was joined, so it may no longer have the named structure."]}, "run_times": ["structure search with the learned potential PET-MAD and D3 (99 atoms): 487 s on 16 vCPUs (AMD EPYC).", "r²SCAN+rVV10 relaxation of the stack in our DFT code (99 atoms): 1,687 s on 32 vCPUs (AMD EPYC).", "r²SCAN+rVV10 gating of the stack with frozen ions in our DFT code (99 atoms): 1,102 s on 32 vCPUs (AMD EPYC).", "r²SCAN+rVV10 gating of the stack with relaxed ions in our DFT code (99 atoms): 3,965 s on 60 vCPUs (Intel Xeon).", "r²SCAN+rVV10 dielectric response of the bulk crystal in our DFT code (14 atoms): 118 s on 16 vCPUs (AMD EPYC)."]}